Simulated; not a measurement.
{"formula": "PtIn6Ge2O9", "space_group": "Fm-3m", "property": "point defect", "of": {"defect": "Sb on Ge's site"}, "method": {"name": "r²SCAN supercell at one k-point, searched from several starting structures in PBEsol, corrected for its size, and set against HSE06's band edges", "program": "VASP 6.6.1, with our DFT code for the band edges and the permittivity, and pydefect 0.10.1 for the correction"}, "notes": ["Charges from +1 to −1 were calculated, in a supercell of 72 atoms whose images lie 10.1 Å apart. There, at one mean-value k-point, away from Γ, VASP relaxed ten defect structures with PBEsol, and then, with r²SCAN, the best at each charge that the defect held. A relaxation stops, often at its first step in the second functional, once it is predicted to gain under 4 meV more in the first or 8 meV in the second, and that gain is counted. One that runs out of steps may have up to 50 meV left. The size correction (after Kumagai and Oba) uses a static permittivity of 18.4.", "O₂ is taken as no richer than at 1000 K and 1 bar, and all else is at 0 K.", "Only the nearest neighbours are listed, so longer bonds may be left out. In such a compound of Pt, HSE06's gap may be too wide as well as too narrow, and the levels' depths err with it. The edges' error also passes into the formation energies of charged states, and of those with a shallow or localised carrier.", "The remaining notes are on the crystal's structure and ground state.", "The gap of an oxide of Zn, Cd, In or tetravalent Sn in r²SCAN is often half the real one."], "structure": {"cell": {"a": 10.1}, "sites": [["Pt", "4a", 0, 0, 0], ["In", "24e", 0.2615, 0, 0], ["Ge", "8c", 0.25, 0.25, 0.25], ["O", "4b", 0.5, 0.5, 0.5], ["O", "32f", 0.3504, 0.3504, 0.3504]], "relaxed_in": "r²SCAN", "starting_structure": "a measured one from the Crystallography Open Database"}, "values": {"host_band_gap_eV": 2.55, "stable_charges": [1, -1], "transition_levels": [{"charges": "+1/-1", "above_valence_band_eV": 1.74, "below_conduction_band_eV": 0.8}], "formation_energy_with_fermi_level_at_valence_band_top_eV": {"+1": 1.57, "0": 3.42, "-1": 5.06}, "formation_energy_with_fermi_level_in_mid_gap_eV": 2.84, "growth_for_these_energies": {"favours_the_defect": "most", "chemical_potentials_from_elements_at_0_K_eV": {"Sb": -0.05, "Ge": 0.0}, "in_equilibrium_with": ["solid In₂O₃ from the Materials Project", "solid PtSb₂ from the Materials Project"]}, "capture_of_a_carrier": {"charge_before": -1, "captures": "hole", "zero_phonon_line_eV": 1.64, "relaxation_energy_eV": 0.6, "mean_phonon_energy_meV": 55, "huang_rhys_factor": 11.0, "classical_barrier_to_nonradiative_capture_eV": 0.44, "emission_peak_if_radiative_eV": 1.03, "emission_width_at_300_K_eV": 0.48}}, "ground_state": {"method": "r²SCAN", "program": "our DFT code", "energy_above_hull_meV_per_atom": 0, "magnetic_order": "none"}, "notes_on_the_results": {"notes": ["Aligned by the mean electrostatic potential, HSE06's valence-band top lies 0.32 eV below r²SCAN's, and its conduction-band bottom 0.22 eV above r²SCAN's, whose gap is 2.01 eV with the supercell's settings. These values leave out spin–orbit coupling, which narrows the ground state's gap by 0.09 eV. Unless it is said below, a deep level stays put while those edges move, so its depth changes by that edge's shift.", "The level (+1/−1) takes more than one electron at once (negative U), and there the charge 0 lies 0.11 eV higher.", "At a charge of +1, it has 4 O at 1.88 Å, where Ge had 4 O at 1.76 Å. At a charge of −1, it has 4 O at 2.01 to 2.04 Å, where Ge had 4 O at 1.76 Å, and lies 0.4 Å off the site.", "At a charge of −1 the defect can capture a hole from the valence-band top, which frees 1.64 eV. The atoms then move, by 3.1 amu^½ Å in mass-weighted distance, and give 0.60 eV to phonons, so the emission peaks at 1.03 eV. Of that relaxation, 0.16 eV is the correction for the cell's size, mostly for the ions' polarisation beyond it. The motion and its forces are only those within the cell. By the forces that set off that motion, the phonons' mean energy is 55 meV, and so the Huang–Rhys factor is 11. That makes the band 0.43 eV wide at half its height in the cold, and 0.48 eV at 300 K. The two states' parabolas cross 0.44 eV up, which is the classical barrier to capture without light. Any error in HSE06's gap passes into these energies. This capture is at the level (0/−1), 1.64 eV above the valence-band top and 0.91 eV below the conduction-band bottom. That isn't among the levels above, since the state at a charge of 0 misses being stable by 0.11 eV where it comes nearest. In that state, with one unpaired electron and 76% of the atoms' spin on one Sb and three O, it has 4 O at 1.94 to 1.97 Å, where Ge had 4 O at 1.76 Å. Stiff modes rule the phonons' mean energy, so the Huang–Rhys factor is a lower bound. The hole is taken from its band's edge, though by this method it first traps itself in this crystal, by perhaps 0.28 eV, which would lower the zero-phonon line by as much. In our tests in GaN, this method's emission peaks were 0.15 to 0.9 eV too low."], "on_the_method": {"known_error": "Twenty donors' levels were 0.15 eV from measured ones on average, but the seven deeper than 0.1 eV were 0.4 off and the worst 1.4; formation energies were 0.5 eV off for Schottky and Frenkel pairs, nearly all in halides, and a like calculation of neutral oxygen vacancies was 0.8 eV off."}}, "run_times": {"this_property": ["Our DFT code, r²SCAN single point (18 atoms, 4×4×4 k-mesh): 7 s on 4 vCPUs (AMD EPYC 9R45).", "Our DFT code, HSE06 single point with band energies (18 atoms, 4×4×4 k-mesh, bands at 1 k-point): 59 s on 16 vCPUs (AMD EPYC).", "Our DFT code, r²SCAN single point with band energies (18 atoms, 4×4×4 k-mesh, bands at 4 k-points): 13 s on 4 vCPUs (Intel Xeon Platinum 8259CL).", "Our DFT code, r²SCAN DFPT Γ-point phonons, permittivity and Born charges with their ground state (18 atoms, 4×4×4 k-mesh, further k-points of its own for the field's response): 40 s on 16 vCPUs (AMD EPYC).", "pydefect, finite-size charge corrections, 10 runs: 2 to 3 s each on 4 vCPUs (AMD EPYC), summing to 24 s.", "Its runs, timed or not, include those on the perfect crystal, and any on an element, but not those behind its hull of competing phases."]}}